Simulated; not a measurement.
{"formula": "VFeCo2", "space_group": "P4/mmm", "property": "magnetic moments under pressure", "method": {"name": "r²SCAN, from cells of slightly less and more volume with the shape and atoms relaxed, at 0 K", "program": "dft", "known_error": "In our tests of r²SCAN on three strongly magnetic metals, the net moment's fall with pressure was within 12% of the measured one in two of them, but three times too small in YFe₂, and in 29 crystals whose d ln m/d ln V was 1 or more, another meta-GGA found no magnetic order in half, and typically differed by a factor of two in the rest."}, "notes": ["The remaining notes are on the crystal's structure and ground state.", "r²SCAN puts the magnetic metals Cr, Fe and Co too low in energy beside many of their compounds, so one that has been made can seem unstable, most of all where that element is among its competing phases.", "r²SCAN can give a metal moments that are too large, or that the real one lacks, and can choose the wrong order."], "values": {"log_moment_slope_with_log_volume": 1.58, "hydrostatic_bulk_modulus_GPa": 192}, "structure": {"cell": {"a": 3.581, "c": 3.512}, "sites": [["V", "1a", 0, 0, 0], ["Fe", "1c", 0.5, 0.5, 0], ["Co", "2e", 0, 0.5, 0.5]], "relaxed_in": "r²SCAN", "starting_structure": "a calculated one from the Alexandria database"}, "ground_state": {"method": "r²SCAN", "program": "dft", "energy_above_hull_meV_per_atom": 147, "magnetic_order": "ferrimagnetic"}, "notes_on_the_results": {"notes": ["With 2% less and more volume (steps of 0.02 in ln V), and the shape and atoms relaxed, in the same magnetic order, the pressure changes by +4.04 and −3.63 GPa, which is a bulk modulus of 192 GPa. Each 1% of volume changes a by 0.32% and c by 0.36%.", "The integral of the spin density's size, which is 1.74 μB per atom, changes by −3.15% when squeezed and by +3.16% when stretched, so d ln m/d ln V is 1.58. The net moment changes by −0.005 and +0.005 μB per formula unit."]}, "run_times": {"this_property": ["r²SCAN relaxation in a fixed cell, 7 runs (4 atoms, 4,394 k-points, spin-polarised, 1 step): 8 to 13 s each on 16 vCPUs (AMD EPYC), summing to 74 s."]}}